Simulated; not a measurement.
{"formula": "Hf8C4ON3", "space_group": "R-3m", "property": "electric field gradients and quadrupole couplings", "method": {"name": "r²SCAN", "program": "dft", "known_error": "In our tests on 74 crystals, 83 quadrupole couplings of various elements lay typically 10% from the measured ones, and within 25% four times in five, though small ones can be far off."}, "notes": ["The gradients are for atoms at rest. Vzz is the tensor's principal value of largest size. A coupling is the size of eQVzz/h, for the isotope's tabulated quadrupole moment Q (Stone, IAEA, INDC(NDS)-0833, 2021). A site's number counts its element's sites in the structure's order.", "Spin–orbit coupling is left out, which can move the gradients at and beside Hf. In our tests it moved some heavy elements' by next to nothing, and Bi's in Bi₂Se₃ by over half."], "caution": "Some of these results are doubtful; see the notes after them.", "structure": {"cell": {"a": 6.484, "c": 15.927}, "sites": [["Hf", "6c", 0, 0, 0.2515], ["Hf", "18h", 0.1633, 0.8367, 0.08], ["C", "3a", 0, 0, 0], ["C", "9e", 0.5, 0, 0], ["O", "3b", 0, 0, 0.5], ["N", "9d", 0.5, 0, 0.5]], "relaxed_in": "r²SCAN", "starting_structure": "a calculated one from the Alexandria database"}, "values": {"sites": {"Hf1": {"Vzz_1e21_V_per_m2": 1.35, "asymmetry": 0.0, "isotope": "177Hf", "quadrupole_coupling_size_MHz": 110, "highest_NQR_line_MHz": 23.5}, "Hf2": {"Vzz_1e21_V_per_m2": 13.8, "asymmetry": 0.08, "isotope": "177Hf", "quadrupole_coupling_size_MHz": 1121, "highest_NQR_line_MHz": 240}, "C1": {"Vzz_1e21_V_per_m2": 0.21, "asymmetry": 0.0}, "C2": {"Vzz_1e21_V_per_m2": 0.32, "asymmetry": 0.34}, "O": {"Vzz_1e21_V_per_m2": -0.7, "asymmetry": 0.0, "isotope": "17O", "quadrupole_coupling_size_MHz": 0.431, "highest_NQR_line_MHz": 0.129}, "N": {"Vzz_1e21_V_per_m2": -0.62, "asymmetry": 0.68, "Vzz_axis": "at 50° to its shortest bond (to Hf)", "isotope": "14N", "quadrupole_coupling_size_MHz": 0.305, "highest_NQR_line_MHz": 0.281}}}, "ground_state": {"method": "r²SCAN", "program": "dft", "energy_above_hull_meV_per_atom": 32, "magnetic_order": "none"}, "notes_on_the_results": {"notes": ["At N, a coarser mesh of k-points changes the gradient by 5%.", "By Löwdin's projections, N's p orbital along the axis of Vzz holds 1.43 electrons, and the two across it 1.42 each on average. These counts move charge from anions to cations, so they compare only between sites with like neighbours, and to about 0.03 electron. In our tests an imbalance of under 0.2 electron followed the gradient poorly.", "At Hf1, Hf2, C1, C2 and O, a coarser mesh of k-points may change the gradient by up to a quarter, or by 0.04 × 10²¹ V/m² where it is small."]}, "run_times": {"this_property": ["r²SCAN single point with electric field gradients, 2 runs (16 atoms): 7 s (8×8×8 k-mesh) and 25 s (1,024 k-points) on 16 vCPUs.", "r²SCAN single point (16 atoms, 10×10×10 k-mesh): 38 s on 16 vCPUs (Intel Xeon).", "Together these used 19 vCPU-minutes."]}}